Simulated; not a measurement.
{"formula": "SnNb2O6", "space_group": "C2/c", "property": "each d shell's own U and V, and the gap and moments with them", "method": {"name": "linear response for U and V, starting from the crystal as relaxed in r²SCAN", "program": "dft", "settings": {"element": "Nb"}, "run_in": "PBEsol+U+V", "as_run": ["The DFT code calculated U and V by linear response in PBEsol, without spin and with no atom moved, and repeated that until they were self-consistent."], "by_quantity": ["band gap: PBEsol with its own U and V"], "in_general": "U, the repulsion within a d shell, and V, that with the ligands' p shells, come from their occupations' response to shifted levels, self-consistently in PBEsol, on the ground state's structure and magnetic order. A U belongs to its functional and orbitals, here the 2+ ions'. Gaps missed measured ones by 0.7 eV on average. A 3d oxide's valence top can be falsely O p, as in LiCoO₂. The DFT code calculates the states, their responses and each U and V. Our own scripts take means, gaps and orbitals' shares from its outputs, and the middle of any V that it gives only as a range.", "caveats": ["U and V are calculated, but the orbitals on which they act were chosen here partly for giving gaps nearer to some measured ones, perhaps including this crystal's."]}, "notes": ["The DFT code calculated U and V by linear response in PBEsol, without spin and with no atom moved, and repeated that until they were self-consistent."], "structure": {"cell": {"a": 17.168, "b": 4.892, "c": 5.586, "beta": 91.4}, "sites": [["Sn", "4e", 0, 0.2273, 0.25], ["Nb", "8f", 0.1699, 0.2407, 0.6749], ["O", "8f", 0.0729, 0.0804, 0.5931], ["O", "8f", 0.1435, 0.4605, 0.9267], ["O", "8f", 0.2192, 0.0607, 0.3508]], "relaxed_in": "r²SCAN", "starting_structure": "a measured one from the Crystallography Open Database"}, "values": {"mean_U_by_linear_response_in_eV": 4.41, "mean_V_to_the_ligands_by_linear_response_in_eV": 1.23, "band_gap_by_PBEsol+U+V_in_eV": 2.52, "largest_moment_of_an_atom_by_PBEsol+U+V_in_μB": 0, "d_share_of_the_valence-band_top_by_PBEsol+U+V_in_%": 8}, "notes_on_the_results": {"notes": ["U: Nb 4.41 eV. V: Nb–O 1.32 eV at 1.84 Å and 1.07 eV at 2.20 Å, with 1.16 to 1.34 eV at lengths between.", "Raising the d levels of one Nb atom drives electrons out of its shell at 0.389 per eV with the potential held, and at 0.160 once the other electrons have responded. U is roughly the difference of those two rates' reciprocals.", "Occupations of the natural d orbitals, out of 1: Nb, 2.76 electrons, 0.33 × 2, 0.25 × 2, 0.22 of each spin.", "Band gap: U and V give 2.52 eV, the same U alone gives 2.08 eV, and plain PBEsol gives 1.74 eV.", "Within 0.3 eV of the k-mesh's band edges, the valence band is 37% O p, 8% Nb d and 55% other orbitals, and the conduction band 78% Nb d and 10% O p. Here d is counted on the 2+ ions' orbitals, and the other orbitals are all the rest, such as s bands and the other cations' empty shells."]}, "run_times": {"this_calculation": ["PBEsol+U+V self-consistent Hubbard parameters by DFPT with ground states and bands (18 atoms, 6 k-points, 9-point q-mesh): 4.2 min on 16 vCPUs (Intel Xeon)."]}}